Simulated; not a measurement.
{"step": "Al(C2H5)F* → AlF* + C2H5*", "face": "Al₃Ta(110)", "about": "Part of a network of reactions for the thermal atomic layer deposition of Al3Ta on itself. The slab was cut from the crystal at rev-vdW-DF2's lattice (a = 3.846, c = 8.550 Å), and is 8.1 Å thick, with its lowest 57% of atoms held and Al outermost. In rev-vdW-DF2 it had the lowest surface energy of 23 endings of 9 low-index faces that aren't polar, each in its smallest cell, at chemical potentials midway between those of the film's equilibria with its two neighbouring solids. In rev-vdW-DF2's tests of this slab with Cl, CO and an adatom, a finer k-mesh than the energies' moved an energy of adsorption by up to 0.01 eV (0.7%), a wider cell (where the site was the same) by 0.01 eV (0.6%), and more held layers by 0.04 eV (2.3%), where the percentages are of those energies' mean size.", "method": "Plane-wave PAW DFT in our DFT code. rev-vdW-DF2 made the structures and vibrations, from starts that learned potentials proposed, and r²SCAN+rVV10, optB88-vdW and RPBE are single points on those structures. optB88-vdW is close kin to rev-vdW-DF2, so their agreement shows little, and RPBE has no dispersion, so it binds large fragments too weakly. A star marks what is adsorbed. Each fragment is alone in its cell on a clean face, where a film that grows is crowded and rough. Energies are electronic, with no zero-point energy unless they say so. The slab is Al66Ta18, with its lowest 48 atoms held, in a cell of 1.40 nm² by 25 Å, with a dipole correction. Its k-mesh is 2×2 shifted for structures and 3×3 for energies, which are extrapolated from a Gaussian smearing of 0.2 eV. Each energy had a search for lower electronic states. rev-vdW-DF2's also tested for a magnet, and the other methods have spin only where it found one. Wavenumbers are with the slab held still, so by the reduced mass the stretch of a bond to one of its atoms is too low, by up to about half where that atom is much the lighter. Reactants and products are each at their lowest found, and apart, from runs that aren't among those timed here. Atoms count as bonded within 1.22 times the sum of their covalent radii plus 0.1 Å, and hollows of different stacking aren't told apart.", "search": "The learned potential PET-MAD began 18 scans and 40 guesses with the bonds half made, and refined the lowest, which it also tried at 24 other places. Another learned potential climbed from 32 copies of the lowest tops. DFT tried 5 of the lowest paths, and a lower one may exist. Moves between sites and conformers are taken to be faster than the step. One calculator jumped between all these structures, which is the likely cause of any warning on its trajectory's energy.", "known_errors": ["Against 15 barriers of small molecules on Ru, Rh, Ir and NiAl, derived from measurements (three are those of functionals that match molecular beams, one of them RPBE), the mean absolute error was 0.41 eV (46% of the mean size) in rev-vdW-DF2, 0.50 (55%) in r²SCAN+rVV10, 0.35 (39%) in optB88-vdW and 0.16 (18%) in RPBE. On average rev-vdW-DF2 put the 7 from the gas 0.56 eV (77%) too low, the 5 splittings on the surface 0.29 eV (31%) too low and the 3 recombinations 0.28 eV (22%) too high. In rev-vdW-DF2, 29 differences between them of over 0.2 eV (0.87 on average) were 58% off, and 86% had the right sign. So rev-vdW-DF2 missed our pass mark (0.2 eV and 25%, with differences under 50% off and 85% right in sign). RPBE met it. Trends between faces are barely tested. No measured case had a halogen, a precursor or a large ligand, or was on Mo or a silicide.", "In all 26 whole reactions that were checked against tabulated enthalpies (of metal halides, carbonyls and RuO₄), all four methods put the way from the gaseous precursor to the film too far uphill, by a mean 1.6 to 1.9 eV a molecule (47% to 57% of the mean size). Their spread doesn't show this error, and how it's shared among the steps is unknown.", "A random 162 steps were searched again on PET-MAD alone, about three times as hard and from another seed. In rev-vdW-DF2 its top was over 0.1 eV lower (about 14% of a typical barrier) in 24, and that much higher in 11. Only 10 of the lower ones were converged saddles that lead to the products, and those were at most 0.5 eV lower.", "As a test of the program alone, VASP made r²SCAN+rVV10 single points on the same structures for 1099 steps of smaller fragments without spin. Its barriers differed from our DFT code's by a mean 0.004 eV (0.6% of their mean size), and by at most 0.03."], "outcome": "The top is a saddle that was converged on DFT's forces, with a negative curvature along its mode. DFT relaxations from its two sides gave the structures before and after it. Those could stop at 0.05 eV/Å, so either may be a shelf and no true minimum. The saddle's mode hardly changes the reacting Al–C distance, so it's mainly another motion, such as a turn, a slide or an approach to the slab.", "top_above_the_reactants_eV": {"r²SCAN+rVV10": 1.13, "RPBE": 0.94}, "reaction_energy_eV": {"rev-vdW-DF2": 0.78, "optB88-vdW": 0.78, "RPBE": 0.59, "signs": "agree"}, "rates": {"about": "By transition-state theory, at kT/h over the highest in free energy of the top and the two sides, with no tunnelling, diffusion or count of equivalent paths. Where two fragments meet, a constant is per site, and is to be multiplied by both coverages. The adsorbate's atoms vibrate harmonically on a rigid slab, with imaginary modes and those under 50 cm⁻¹ raised to that, which understates the entropy of what is loosely bound.", "°C": [200, 300, 400], "forward": {"rev-vdW-DF2_zero_point_change_to_the_top_eV": -0.02, "rev-vdW-DF2_prefactor_over_the_top_at_300_°C_per_s": "1.0e+13", "log10_rate_constant_per_s": {"rev-vdW-DF2": [2.6, 4.4, 5.7], "r²SCAN+rVV10": [1.2, 3.3, 4.7], "optB88-vdW": [2.6, 4.4, 5.7], "RPBE": [3.1, 4.9, 6.1], "range": [1.9, 1.6, 1.4], "range_without_RPBE": [1.4, 1.1, 1.0]}}, "backward": {"rev-vdW-DF2_zero_point_change_to_the_top_eV": 0.01, "rev-vdW-DF2_prefactor_over_the_top_at_300_°C_per_s": "7.7e+11", "log10_rate_constant_per_s": {"rev-vdW-DF2": [9.6, 10.0, 10.3], "r²SCAN+rVV10": [10.4, 10.6, 10.8], "optB88-vdW": [9.5, 9.9, 10.2], "RPBE": [8.1, 8.7, 9.2], "range": [2.3, 1.9, 1.6], "range_without_RPBE": [0.9, 0.7, 0.6]}}}, "in_rev-vdW-DF2": {"apart": {"Al(C2H5)F*": "Al to 4 Al and 1 Ta; F to 1 Al", "AlF*": "Al to 5 Al", "C2H5*": "C to 1 Al"}, "along_the_path": {"before": {"eV_against_the_top_on_the_structures_mesh": -0.98, "parting_Al1–C2_Å": 1.98, "bonded": "Al to 4 Al and 1 Ta; F to 1 Al"}, "top": {"eV_against_the_top_on_the_structures_mesh": 0.0, "parting_Al1–C2_Å": 3.34, "bonded": "Al to 5 Al and 1 Ta; C to 1 Al"}, "after": {"eV_against_the_top_on_the_structures_mesh": -0.07, "parting_Al1–C2_Å": 3.51, "bonded": "Al to 5 Al; C to 1 Al"}}, "at_the_top": {"bonds_to_the_slab_Å": {"Al1–Al(s)": [2.59, 2.65, 2.67, 3.08, 3.14], "Al1–Ta(s)": [3.15], "C2–Al(s)": [2.04]}, "own_bonds_Å": {"C2–H3": 1.11, "C2–H4": 1.1, "C2–C5": 1.53, "C5–H6": 1.1, "C5–H7": 1.1, "C5–H8": 1.1, "Al1–F9": 1.68}, "bader_charge_e": -0.92, "bader_charges_e": {"Al1": 0.64, "C2": -0.62, "H3": -0.03, "H4": -0.01, "C5": 0.03, "H6": -0.01, "H7": -0.03, "H8": -0.01, "F9": -0.89}, "work_function_eV": {"clean": 4.01, "with_it": 4.52}, "d_band_centre_of_the_bonded_atoms_when_clean_eV": 0.47, "largest_move_of_a_slab_atom_Å": 0.57, "wavenumbers_cm-1": "36 55 64 81 93 113 175 199 206 215 422 591 768 889 920 975 1132 1208 1350 1388 1433 1443 2886 2906 2953 2967 2977", "structure_Å": "Al1 0.00 0.00 1.19; C2 -1.14 -2.91 2.38; H3 -1.89 -3.72 2.33; H4 -1.62 -2.06 2.90; C5 0.09 -3.38 3.16; H6 -0.17 -3.72 4.18; H7 0.60 -4.22 2.66; H8 0.83 -2.57 3.27; F9 0.14 0.16 2.85; Ta(s) -2.05 0.03 -1.19; Al(s) 0.69 0.04 -1.31; Al(s) 1.97 2.16 0.05; Al(s) -0.71 -2.46 0.44; Al(s) -0.71 2.27 0.01; Al(s) 1.94 -2.09 0.03"}}, "doubts": ["Some of these results are doubtful; see the notes after them."], "notes_on_the_results": {"doubts": ["On a rigid slab the saddle has no imaginary mode, so its lowest one is left out of the rates."]}, "run_times": ["a search for a fragment's poses with the learned potential PET-MAD (93 atoms): 472 s on 16 vCPUs (AMD EPYC).", "a search for a step's saddles with the learned potential PET-MAD (93 atoms): 899 s on 16 vCPUs (AMD EPYC).", "rev-vdW-DF2 search for a saddle and its ends in our DFT code, with the learned potential PET-MAD choosing the steps, 2 runs (93 atoms): 1,299 to 1,621 s each on 16 vCPUs (Intel Xeon).", "rev-vdW-DF2 relaxation of a slab in our DFT code (84 atoms): 35 s on 16 vCPUs (AMD EPYC).", "rev-vdW-DF2 single point on a slab in our DFT code, with a search for lower electronic states, 3 runs (84 to 93 atoms): 18 to 246 s each on 16 vCPUs (AMD EPYC).", "r²SCAN+rVV10 single point on a slab in our DFT code, with a search for lower electronic states, 2 runs (84 to 93 atoms): 126 to 189 s each on 16 vCPUs (AMD EPYC, Intel Xeon).", "optB88-vdW single point on a slab in our DFT code, with a search for lower electronic states, 2 runs (84 to 93 atoms): 29 to 56 s each on 16 vCPUs (AMD EPYC).", "RPBE single point on a slab in our DFT code, with a search for lower electronic states, 2 runs (84 to 93 atoms): 28 to 183 s each on 16 vCPUs (AMD EPYC, Intel Xeon).", "searches for saddles and their ends with a learned potential, and not DFT (93 atoms): 38 s on one shared H100.", "rev-vdW-DF2 force constants of an adsorbate by finite differences in our DFT code, 2 runs (93 atoms): 677 to 1,336 s each on 16 vCPUs (Intel Xeon)."]}